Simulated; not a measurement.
{"formula": "Ca2ZnSb2", "space_group": "Ibam", "property": "relaxed structure and formation energy", "method": {"name": "r²SCAN+rVV10", "program": "dft"}, "notes": ["A learned potential took the relaxation's first steps, and DFT finished it. No distortion of lower symmetry was looked for, except any that an order of spins or orbitals brings, so the crystal may be unstable against one.", "The values with spin–orbit coupling rest on a further run, with no atom moved. All the others leave it out.", "The hull is built from a list of measured and predicted phases of these elements, in the same method. Most of those were relaxed by a learned potential and then loosely by DFT, which in a few left the potential's cell as it was.", "The formation energy is relative to fcc Ca, hcp Zn and rhombohedral Sb."], "caution": "Some of these results are doubtful; see the notes after them.", "values": {"formation_energy_eV_per_atom": -0.942, "energy_above_hull_meV_per_atom": 13, "cohesive_energy_eV_per_atom": 3.28, "band_gap_eV": 0.0, "states_at_fermi_level_per_eV_per_atom": 0.04, "unenhanced_sommerfeld_coefficient_mJ_per_K2_per_mol_of_atoms": 0.1, "density_g_per_cm3": 4.63, "volume_Å3_per_atom": 27.92, "magnetic_order": "none", "formation_energy_with_spin_orbit_eV_per_atom": -0.943, "band_gap_with_spin_orbit_eV": 0.0, "states_at_fermi_level_with_spin_orbit_per_eV_per_atom": 0.06, "dimensions_of_bonding": 3, "is_polar": false, "nearest_neighbours_Å": {"Zn–Sb": 2.71, "Ca–Zn": 3.09}, "neighbours": {"Ca": "2 Zn at 3.09 Å and 6 Sb at 3.17 to 3.46 Å", "Zn": "4 Sb at 2.71 Å and 4 Ca at 3.09 Å", "Sb": "2 Zn at 2.71 Å (74° apart) and 6 Ca at 3.17 to 3.46 Å"}, "shortest_distances_of_other_pairs_Å": {"Zn–Zn": 3.24}, "lowest_mixture_of_other_formulas": [{"formula": "Ca9Zn4Sb9", "space_group": "Pbam", "share_of_atoms": 0.929, "formation_energy_eV_per_atom": -0.973, "structure_is_from": "the Materials Project"}, {"formula": "Ca11Zn6Sb12", "space_group": "C2/m", "share_of_atoms": 0.048, "formation_energy_eV_per_atom": -0.919, "structure_is_by_analogy": true}, {"formula": "Ca4Zn51", "space_group": "R-3", "share_of_atoms": 0.023, "formation_energy_eV_per_atom": -0.193, "structure_is_from": "the Materials Project"}], "energy_above_that_mixture_meV_per_atom": 10}, "structure": {"cell": {"a": 6.627, "b": 12.993, "c": 6.485}, "sites": [["Ca", "8j", 0.2046, 0.3644, 0], ["Zn", "4a", 0, 0, 0.25], ["Sb", "8j", 0.2257, 0.1208, 0]], "relaxed_in": "r²SCAN+rVV10", "before_relaxation": {"source": "a guess, made by putting other elements into another crystal's structure, and relaxing or resizing it with learned potentials", "space_group": "Ibam", "cell": {"a": 6.648, "b": 13.05, "c": 6.478}, "sites": [["Ca", "8j", 0.2059, 0.3652, 0], ["Zn", "4a", 0, 0, 0.25], ["Sb", "8j", 0.2265, 0.1213, 0]]}}, "notes_on_the_results": {"notes": ["The states at the Fermi level are averaged over about 0.1 eV. Its bands overlap so little that this average may be what gives it most of them, so they and the Sommerfeld coefficient are only rough.", "The crystal lies 13 meV per atom above another structure of this formula, one built by analogy with a form of Ca₂CdSb₂, in space group Pnma. That structure has a formation energy of −0.956 eV per atom and 27.7 Å³ per atom, and is listed with 20 atoms in its primitive cell. On its own mesh of k-points, that structure's gap is 0.4 eV in r²SCAN+rVV10 (a full calculation, which looks between those k-points, may find it up to 1 eV narrower, or closed).", "The relaxed crystal is itself among the listed phases, one built by analogy with a form of Ba₂ZnSb₂.", "No moments survive from a start with parallel spins.", "It has no gap, as the valence and conduction bands overlap, by at least 0.19 eV.", "With spin–orbit coupling it has no gap, as the valence and conduction bands overlap by at least 0.38 eV. Without it there is none, as they overlap by at least 0.19 eV. The two overlaps come from different k-points, so a change in them needn't all be the coupling's.", "Its bands, in r²SCAN+rVV10, touch or overlap only slightly, and that functional can close a real gap."], "on_the_method": {"known_error": "On compounds with a large volume per atom in our tests, it missed measured formation enthalpies by 0.06 eV per atom and volumes by 1.7% on average. Its competing phases and elements may have used any of our builds. Put on one zero, their energies agreed within 0.13 meV per atom in nine of ten, but about one magnetic run in fifty ended in another state."}}, "run_times": {"relaxation_and_ground_state": ["The learned potential PET-MAD, first guess at the structure, which DFT may not use (10 atoms): 23 s on 4 vCPUs (AMD EPYC).", "r²SCAN+rVV10 single point, 2 runs (10 atoms): 10 s (128 k-points, light settings) and 12 s (32 k-points, spin-polarised) on 4 vCPUs (AMD EPYC).", "r²SCAN+rVV10 single point, 2 runs (10 atoms): 7 s (320 k-points) and 9 s (128 k-points, spin-polarised, light settings) on 16 vCPUs (AMD EPYC).", "r²SCAN+rVV10 relaxation (10 atoms, 128 k-points, 5 steps): 11 s on 16 vCPUs (AMD EPYC).", "r²SCAN+rVV10 single point with band energies, 2 runs (10 atoms, 144 k-points): 11 s (bands at 141 k-points) and 17 s (bands at 438 k-points) on 16 vCPUs (AMD EPYC).", "r²SCAN+rVV10 single point with band energies (10 atoms, 144 k-points, bands at 8 k-points): 12 s on 4 vCPUs (AMD EPYC).", "r²SCAN+rVV10 single point with density of states (10 atoms, 75 k-points, 600-point k-mesh for the density of states): 15 s on 16 vCPUs (AMD EPYC).", "r²SCAN+rVV10+SOC single point with density of states (10 atoms, 75 k-points, 600-point k-mesh for the density of states): 32 s on 16 vCPUs (AMD EPYC).", "r²SCAN+rVV10+SOC single point with band energies (10 atoms, 75 k-points, bands at 10 k-points): 13 s on 16 vCPUs (AMD EPYC).", "Together these used 34 vCPU-minutes."]}}